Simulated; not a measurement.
{"formula": "BaEu2PdO5", "space_group": "P4/mbm", "property": "band gap and magnetic moments under pressure", "method": {"name": "r²SCAN, from cells of slightly less and more volume with the shape and atoms relaxed, at 0 K", "program": "dft", "known_error": "In our tests of r²SCAN on nine mostly stiff crystals without moments, the gap's dE/d ln V was on average 1.0 eV from the measured one and its dE/dP 7 meV per GPa, though a soft crystal's error per GPa can be many times that, and those tests say nothing of a magnet's slopes."}, "notes": ["The remaining notes are on the crystal's structure and ground state.", "r²SCAN puts Eu's filled 4f levels too high, which narrows the gap of a compound of divalent Eu or closes it, and its volume can be 5% too small. It also binds trivalent Eu too weakly, by about 0.6 eV for each Eu atom beyond its usual error, in our test against measurement.", "Beside the open 4f shell of trivalent Ce, Eu or Yb, the gap in r²SCAN usually opens at the 4f levels, and was 4 to 8 times too narrow in our tests on five oxides.", "r²SCAN can choose the wrong magnetic order, or give one to a crystal that really has none."], "caution": "Some of these results are doubtful; see the notes after them.", "values": {"gap_slope_with_pressure_meV_per_GPa": 9.4, "gap_slope_with_log_volume_eV": -1.19, "least_direct_gap_slope_with_log_volume_eV": -1.19, "log_moment_slope_with_log_volume": 0.21, "hydrostatic_bulk_modulus_GPa": 127}, "structure": {"cell": {"a": 6.651, "c": 5.909}, "sites": [["Ba", "2a", 0, 0, 0], ["Eu", "4h", 0.1752, 0.6752, 0.5], ["Pd", "2d", 0, 0.5, 0], ["O", "2b", 0, 0, 0.5], ["O", "8k", 0.358, 0.858, 0.25]], "relaxed_in": "r²SCAN", "starting_structure": "a measured one from the Crystallography Open Database"}, "ground_state": {"method": "r²SCAN", "program": "dft", "energy_above_hull_meV_per_atom": 0, "band_gap_eV": 0.06, "magnetic_order": "ferromagnetic", "kind_of_order_is_decided_in_this_method": false}, "notes_on_the_results": {"notes": ["With 1% less and more volume (steps of 0.01 in ln V), and the shape and atoms relaxed, in the same magnetic order, the pressure changes by +1.30 and −1.24 GPa, which is a bulk modulus of 127 GPa. Each 1% of volume changes a by 0.37% and c by 0.27%.", "The r²SCAN gap changes by +12 meV when squeezed and by −12 meV when stretched, so dE/d ln V is −1.19 eV and dE/dP is 9.4 meV per GPa.", "The gap stays direct, so the least direct gap has nearly the same slope.", "The integral of the spin density's size, which is 1.45 μB per atom, changes by −0.21% when squeezed and by +0.22% when stretched, so d ln m/d ln V is 0.21. The net moment doesn't change.", "Its elastic constants didn't settle whether the structure is mechanically stable, and these results are for it with its symmetry kept.", "The remaining notes are on the crystal's structure and ground state.", "Its Eu has a moment of about 6 μB, which marks it as trivalent, or nearly so. The real trivalent ion has no moment in its ground state, since its orbital moment, which is left out here, cancels its spin. r²SCAN also puts its one empty majority-spin 4f level at or just above the Fermi level, which closes any real gap or makes it far too narrow.", "The magnetic order is undecided, since an order that lay near or below parallel spins in rougher runs has no final run on this structure.", "A distortion to a lower symmetry shifts atoms by up to 0.03 Å, which is averaged out in the structure that is given."]}, "run_times": {"this_property": ["r²SCAN relaxation in a fixed cell, 6 runs (36 atoms, 180 k-points, spin-polarised): from 80 s (1 step) to 3.6 min (4 steps) on 16 vCPUs (AMD EPYC), summing to 15 min.", "r²SCAN single point, 2 runs (18 atoms, spin-polarised): 43 s (336 k-points) and 48 s (360 k-points) on 16 vCPUs (AMD EPYC).", "r²SCAN single point with band energies, 2 runs (18 atoms, spin-polarised): 58 s (360 k-points, bands at 175 k-points) and 60 s (336 k-points, bands at 177 k-points) on 16 vCPUs (AMD EPYC).", "Together these used 4.9 vCPU-hours."]}}